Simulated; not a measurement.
{"formula": "NaTl2PSe4", "space_group": "I-42m", "property": "band gap", "method": {"name": "HSE06, without phonons or spin–orbit coupling, but for the values that name the coupling", "program": "dft", "known_error": "In our tests on 56 compounds of Tl, Pb or Bi, HSE06 without spin–orbit coupling missed the measured gap by 0.5 eV on average, and was usually too wide."}, "notes": ["The change that spin–orbit coupling makes to the gap is from HSE06 made self-consistent with it.", "In our tests on 16 gaps under 4 eV, HSE06 with the coupling was 0.2 eV narrower than measured on average, and it can be 1 eV narrower in an ionic crystal.", "Coordinates of k are in the reciprocal axes of the conventional cell."], "structure": {"cell": {"a": 7.875, "c": 7.053}, "sites": [["Na", "2a", 0, 0, 0], ["Tl", "4c", 0, 0.5, 0], ["P", "2b", 0, 0, 0.5], ["Se", "8i", 0.162, 0.162, 0.315]], "relaxed_in": "r²SCAN+rVV10", "starting_structure": "a calculated one from the Alexandria database"}, "values": {"band_gap_eV": 1.51, "gap_type": "direct", "valence_top_at": "zone-boundary point k = (1, 0, 0)", "conduction_bottom_at": "zone-boundary point k = (1, 0, 0)", "least_direct_gap_eV": 1.51, "band_gap_with_spin_orbit_eV": 1.26, "gap_type_with_spin_orbit": "indirect, but nearly direct", "least_direct_gap_with_spin_orbit_eV": 1.27}, "ground_state": {"method": "r²SCAN+rVV10", "program": "dft", "energy_above_hull_meV_per_atom": 17, "band_gap_eV": 1.28, "band_gap_with_spin_orbit_eV": 1.03, "magnetic_order": "none"}, "notes_on_the_results": {"notes": ["The remaining notes are on the crystal's structure and ground state.", "The crystal's relaxation began in space group C2 with 8 atoms in the primitive cell, and ended within 0.03 Å of the higher symmetry of space group I-42m."]}, "run_times": {"this_property": ["HSE06 single point with band energies, 2 runs (8 atoms): 25 s (4×4×4 k-mesh, bands at 1 k-point) and 25 s (3×3×3 k-mesh, bands at 2 k-points) on 16 vCPUs (Intel Xeon).", "HSE06+SOC single point with band energies (8 atoms, 3×3×3 k-mesh, bands at 2 k-points): 2.6 min on 16 vCPUs (Intel Xeon).", "Together these used 54 vCPU-minutes."]}}